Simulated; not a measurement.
{"formula": "Nd2InGe2", "space_group": "P4/mbm", "property": "optical response and colour of a metal", "method": {"name": "r²SCAN", "program": "our DFT code", "known_error": "In our tests on 21 metals, its reflectance near 633 nm missed the measured one by 4 percentage points in the median, but by 19 to 28 in copper, TiN and AuAl₂, and in an earlier test by 38 in VN."}, "notes": ["The spectrum is that of independent particles, without local fields or spin–orbit coupling. The free electrons' damping isn't calculated, but taken as 0.1 eV. The transitions between bands are smeared by 0.1 eV, and their lifetimes, which would smooth peaks and dips, are left out.", "A reflectance is a flat surface's at normal incidence, and the colour is that of its mirror reflection in daylight. They and ε are means over polarisations. The film is free-standing and has that mean ε, and the sunlight is AM1.5G. The sphere is far smaller than the wavelength, and a value for a range is a mean over photon energy.", "The 4f electrons of Nd are held in the core, so every transition from or to them is missing.", "The lowest plasmon is taken as the first energy at which ε₁ rises through zero with an ε₂ under 2, or under 5 if that zero is sharp. The strongest peak of energy loss can lie far higher. Over 8 eV ε₁ often grazes zero, so the plasmon can be many eV wide, and another zero could have counted. Its energy hasn't been tested against measurement.", "The remaining notes are on the crystal's structure and ground state.", "Nd is calculated as trivalent, with its 4f electrons held in the core, so their moment and levels are left out. Its PAW file is pslibrary's, regenerated with an added f projector that was set by agreement with VASP."], "values": {"unscreened_plasma_energy_of_free_electrons_eV": 3.41, "least_unscreened_plasma_energy_over_polarisations_eV": 3.05, "polarisation_of_plasmon_and_onset": "along c", "lowest_plasmon_eV": 14.13, "interband_onset_eV": null, "reflectance_percent": {"450 nm": 53, "550 nm": 53, "633 nm": 56, "650 nm": 57}, "permittivity_at_633_nm": {"ε1": 4.2, "ε2": 25}, "interband_ε2": {"0.5 eV": 28, "0.75 eV": 22, "1 eV": 26, "1.25 eV": 28, "1.5 eV": 25, "2 eV": 25, "3 eV": 19, "5 eV": 8.1}, "colour_CIELAB": {"L*": 78, "a*": 2, "b*": 1, "C*": 2}, "sunlight_absorbed_by_an_opaque_piece_percent": 45, "daylight_through_a_10_nm_film_percent": 19, "width_of_hyperbolic_range_eV": 0.0, "absorption_of_a_small_sphere_in_water_um2_per_um3": {"400 to 700 nm": 13, "700 to 1350 nm": 4.2}, "mean_interband_ε2_from_800_to_2500_nm": 25}, "structure": {"cell": {"a": 7.553, "c": 4.349}, "sites": [["Nd", "4g", 0.1801, 0.6801, 0], ["In", "2b", 0, 0, 0.5], ["Ge", "4h", 0.3826, 0.8826, 0.5]], "relaxed_in": "r²SCAN", "starting_structure": "a measured one from the Crystallography Open Database"}, "ground_state": {"method": "r²SCAN", "program": "our DFT code", "energy_above_hull_meV_per_atom": 0, "magnetic_order_without_4f_moments": "none"}, "notes_on_the_results": {"notes": ["The free electrons' plasma energy is 3.41 eV (3.1 across c and 4.0 along c). The plasmon is given for light polarised along c, where the crystal conducts best. That polarisation's ε₁ first rises through zero at 0.92 eV, but with an ε₂ of 15 that is too damped to count as a plasmon. The lowest zero that is sharp, or has little loss, is the plasmon at 14.13 eV.", "Up to 8 eV, the mean ε₂ of the transitions between bands has a local peak of 28 at 1.7 eV. For light polarised along c, the ε₂ of the transitions between bands is already over 1 at 0.3 eV, the lowest energy that is looked at, so no onset is given. A clear window, in which it stays under 1 just above the plasmon, is looked for only where the plasmon lies under 5 eV.", "At 633 nm, by axis, ε is 8.3 + 29i across c and −4.1 + 18i along c.", "The absorption of a small sphere of it in water has no strong, clear peak between 0.5 and 5 eV, but rises to 65 μm² per μm³ by 5 eV. The sphere's plasmon needs ε₁ near −3.5 and a small ε₂.", "From 2.64 eV to 4.33 eV, ε₁ is negative for one polarisation and positive for another, and that is the widest of several such stretches. But to count as hyperbolic it has to be larger in size than ε₂ in both, and no such range is 0.05 eV wide. Within that stretch it comes nearest at 3.60 eV, where ε is −7.7 + 16i across c and 4.0 + 10i along c."]}, "run_times": {"this_property": ["Our DFT code, r²SCAN single point with independent-particle optics (10 atoms, 224 k-points, 89 empty bands): 22 min on 4 vCPUs (AMD EPYC)."]}}